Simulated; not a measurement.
{"series": "Defects between the atoms in MgO, at a charge of +2, as scatterers of heat", "what_changes": "the guest", "about": "These values are gathered from the members' own records, and the series may have further members that aren't given here. A pair of members is compared in the methods that have both. The methods disagree on it if two put it in opposite orders, each by more than any stated margin, and it's otherwise too close to tell if one is within that margin. Signs are counted likewise. A percentage is null where the mean size is within the margin. Agreement between methods doesn't show that they're right.", "quantities": [{"quantity": "the thermal resistivity that 1e20 defects per cm³ add at 300 K, in m K/kW", "methods_and_checks": ["Each value is from VASP's force constants in that method, our T-matrix for one defect, and phono3py's Boltzmann equation, with our own sum over the three lowest branches. HSE06 and PBEsol take part of their force constants from r²SCAN, so the three aren't independent. Scattering by free carriers is left out, and for dopants that give them the measured added resistivity is typically four times r²SCAN's. For other impurities r²SCAN's is typically off by a factor of 1.6, either way. Both missed our pass mark of 1.5. Defects nearly always lower the conductivity, so the tally of signs says little here."], "members": [{"member": "Fe", "note": "It's rough in r²SCAN, for a reason that its own record gives.", "r²SCAN": 16.6, "HSE06": 16.8, "PBEsol": 16.6}, {"member": "Cu", "note": "It's rough in HSE06 and PBEsol, for a reason that its own record gives.", "r²SCAN": 17.2, "HSE06": 18.2, "PBEsol": 17.7}, {"member": "Zn", "r²SCAN": 16.6, "HSE06": 17.5, "PBEsol": 17.7}], "agreement": {"all methods": {"on_each_member's_sign": {"agree": 3, "disagree": 0}, "on_each_pair's_order": {"agree": 1, "disagree": 0, "too_close_to_tell": 2}}, "HSE06 against r²SCAN": {"on_each_member's_sign": {"agree": 3, "disagree": 0}, "on_each_pair's_order": {"agree": 2, "disagree": 0, "too_close_to_tell": 1}, "mean_difference": 0.7, "mean_absolute_difference_as_percent_of_the_mean_size": 4.2, "mean_absolute_difference_in_changes_between_members_as_percent_of_their_mean_size": 133.3}, "PBEsol against r²SCAN": {"on_each_member's_sign": {"agree": 3, "disagree": 0}, "on_each_pair's_order": {"agree": 1, "disagree": 0, "too_close_to_tell": 2}, "mean_difference": 0.533, "mean_absolute_difference_as_percent_of_the_mean_size": 3.2, "mean_absolute_difference_in_changes_between_members_as_percent_of_their_mean_size": 183.3}}}, {"quantity": "the fall in the conductivity, as a mean over directions, at 300 K with 1e20 defects per cm³, in per cent", "methods_and_checks": ["Each value is from VASP's force constants in that method, our T-matrix for one defect, and phono3py's Boltzmann equation, with our own sum over the three lowest branches. HSE06 and PBEsol take part of their force constants from r²SCAN, so the three aren't independent. Scattering by free carriers is left out, and for dopants that give them the measured added resistivity is typically four times r²SCAN's. For other impurities r²SCAN's is typically off by a factor of 1.6, either way. Both missed our pass mark of 1.5. Defects nearly always lower the conductivity, so the tally of signs says little here."], "members": [{"member": "Fe", "note": "It's rough in r²SCAN, for a reason that its own record gives.", "r²SCAN": 45.5, "HSE06": 46.3, "PBEsol": 45.6}, {"member": "Cu", "note": "It's rough in HSE06 and PBEsol, for a reason that its own record gives.", "r²SCAN": 46.3, "HSE06": 48.3, "PBEsol": 47.3}, {"member": "Zn", "r²SCAN": 45.5, "HSE06": 47.3, "PBEsol": 47.2}], "agreement": {"margin": 1.0, "all methods": {"on_each_member's_sign": {"agree": 3, "disagree": 0}, "on_each_pair's_order": {"agree": 0, "disagree": 0, "too_close_to_tell": 3}}, "HSE06 against r²SCAN": {"on_each_member's_sign": {"agree": 3, "disagree": 0}, "on_each_pair's_order": {"agree": 0, "disagree": 0, "too_close_to_tell": 3}, "mean_difference": 1.53, "mean_absolute_difference_as_percent_of_the_mean_size": 3.4, "mean_absolute_difference_in_changes_between_members_as_percent_of_their_mean_size": null}, "PBEsol against r²SCAN": {"on_each_member's_sign": {"agree": 3, "disagree": 0}, "on_each_pair's_order": {"agree": 0, "disagree": 0, "too_close_to_tell": 3}, "mean_difference": 0.933, "mean_absolute_difference_as_percent_of_the_mean_size": 2.0, "mean_absolute_difference_in_changes_between_members_as_percent_of_their_mean_size": null}}}]}